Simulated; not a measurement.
{"formula": "TiAuSn", "space_group": "P6_3mc", "property": "orbital make-up of the electronic states", "method": {"name": "r²SCAN, with Löwdin's projections of the states", "program": "our DFT code", "known_error": "In our tests on 61 crystals, our DFT code and VASP agreed within 0.05 eV on a centre and 1 point on a share nine times in ten, but another choice of orbitals often changes a share by 10 to 60% of itself, and typically moves a centre by 0.1 eV, or by 0.3 for an early metal's d and 0.7 for a metal's p."}, "notes": ["Our DFT code projects the states on free atoms' orbitals, made orthogonal by Löwdin's method, and our own script averages over energy, so counts and shares are approximate.", "A shell's centre is the mean energy of the middle 80% of its filled states, over all its element's atoms, and its marks are the means around their 10% and 90% points. Its count includes its share of the bonds, so a formally empty shell has one too.", "Energies are from the Fermi level, and states are counted down to −12 eV, or −17 for Ti 3d, Sn 5s and Sn 5p. A shell may have gaps between its marks, so its centre is a mean and needn't be a level. Weight in a distant band can pull a mark far out, and the centre too.", "Densities of states are of both spins, and are converged to about 5%, except beside narrow peaks and in dips. Those at the Fermi level are averaged over about 0.1 eV, so beside a steep edge they take in its tail.", "The rest of the states lies in shells that aren't named, such as most elements' outer s, or in no orbital, as between the atoms. Most metals' empty p shells aren't projected on, so their neighbours' counts and shares take in part of that weight.", "These states are calculated without spin–orbit coupling, which would split Au 5d and Sn 5p.", "The remaining notes are on the crystal's structure and ground state.", "r²SCAN puts grey tin, the reference for Sn, about 0.1 eV per atom too far below white tin, the metal (against the real difference in Mehl et al., arXiv:2010.07168). So a metal's formation energy can be about 0.1 eV too high for each Sn atom, as our fit to measured intermetallics also finds, with a wide scatter. That changes its energy above the hull only where elemental Sn is a competing phase.", "r²SCAN can give a metal moments that are too large, or that the real one lacks, and can choose the wrong order."], "caution": "The crystal's structure or ground state is in some doubt; see the notes after the results.", "values": {"filled_shells": {"Ti 3d": {"electrons_per_atom": 2.9, "centre_eV": -1.62, "lower_mark_eV": -5.3, "upper_mark_eV": -0.3}, "Au 5d": {"electrons_per_atom": 9.6, "centre_eV": -5.91, "lower_mark_eV": -6.9, "upper_mark_eV": -4.4}, "Sn 5s": {"electrons_per_atom": 1.5, "centre_eV": -8.62, "lower_mark_eV": -10.4, "upper_mark_eV": -3.6}, "Sn 5p": {"electrons_per_atom": 3.2, "centre_eV": -3.87, "lower_mark_eV": -6.9, "upper_mark_eV": -1.3}}, "states_at_the_fermi_level_per_eV_per_atom": 0.28, "mean_states_per_eV_per_atom_in_ranges_from_the_fermi_level": {"−1.5 to 0 eV": 0.55, "−0.3 to 0 eV": 0.36, "0 to 0.3 eV": 0.92, "0 to 1.5 eV": 1.05}, "shares_at_the_fermi_level_percent": {"Ti 3d": 79, "Sn 5p": 9, "Au 5d": 5, "Sn 5s": 1, "the rest": 6}, "states_at_the_fermi_level_per_eV_per_atom_of_its_element": {"Ti 3d": 0.67, "Au 5d": 0.046, "Sn 5s": 0.01, "Sn 5p": 0.073}}, "structure": {"cell": {"a": 4.566, "c": 6.536}, "sites": [["Ti", "2a", 0, 0, 0], ["Au", "2b", "1/3", "2/3", 0.1857], ["Sn", "2b", "1/3", "2/3", 0.7645]], "relaxed_in": "r²SCAN", "starting_structure": "a guess, made by putting other elements into a known structure and scaling its cell"}, "ground_state": {"method": "r²SCAN", "program": "our DFT code", "energy_above_hull_meV_per_atom": 112, "magnetic_order": "antiferromagnetic"}, "notes_on_the_results": {"notes": ["Within 1.5 eV of the Fermi level the density of states, per eV and atom and averaged over about 0.1 eV, is highest (1.46) at +1.05 eV. Within 1.5 eV of the Fermi level it is lowest (0.23) at −0.05 eV.", "The remaining notes are on the crystal's structure and ground state.", "In its magnetic order, a distortion strains the crystal by up to 0.5% and shifts atoms by up to 0.01 Å, which is averaged out in the structure that is given."]}, "run_times": {"this_property": ["Our DFT code, r²SCAN single point with density of states (12 atoms, 240 k-points, 1,350-point k-mesh for the density of states, spin-polarised): 3.4 min on 16 vCPUs (AMD EPYC)."]}}